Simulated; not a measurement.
{"formula": "YPSe2S2", "space_group": "P-1", "property": "effective masses", "method": {"name": "r²SCAN+rVV10 without spin–orbit coupling or phonons, as the bare bands' conductivity masses, averaged over each edge's carriers at 300 K", "program": "The DFT code and BoltzTraP2 26.3.1", "known_error": "We have no test on bands as narrow as its holes', whose masses depend strongly on the functional, and whose real carriers often hop as small polarons, while in our tests the electrons' masses of 12 semiconductors were 8% off HSE06's."}, "notes": ["A carrier's mass is the harmonic mean over directions.", "The distance to the next band is the least at one k-point, among the states within 0.1 eV of the edge.", "Coordinates of k are in the reciprocal axes of the conventional cell.", "The remaining notes are on the crystal's structure and ground state.", "The gap in r²SCAN+rVV10 is typically 20 to 30% too narrow, by our tests."], "caution": "The crystal's structure or ground state is in some doubt; see the notes after the results.", "structure": {"cell": {"a": 6.618, "b": 6.681, "c": 7.143, "alpha": 84.85, "beta": 87.4, "gamma": 80.59}, "sites": [["Y", "2i", 0.2093, 0.2022, 0.0671], ["P", "2i", 0.3084, 0.7645, 0.8028], ["Se", "2i", 0.0817, 0.0425, 0.7331], ["Se", "2i", 0.4243, 0.2683, 0.3844], ["S", "2i", 0.1301, 0.54, 0.7879], ["S", "2i", 0.3939, 0.7759, 0.0759]], "relaxed_in": "r²SCAN+rVV10", "starting_structure": "a calculated one from the Open Quantum Materials Database"}, "values": {"electron_mass_mₑ": 0.87, "electron_masses_by_direction_mₑ": {"at 16° from [110]": 0.57, "at 16° from [1−10]": 0.68, "at 14° from c": 5.3}, "electron_mass_within_layers_mₑ": 0.63, "electron_density_of_states_mass_mₑ": 1.7, "effective_density_of_conduction_states_at_300_K_per_cm3": 5.3e+19, "conduction_bottom_at": "near k = (0.05, 0.02, 0.25)", "distance_to_the_next_conduction_band_eV": 0.63, "hole_mass_mₑ": 3.2, "hole_masses_by_direction_mₑ": {"at 25° from [01−1]": 1.9, "at 8° from [111]": 4.4, "at 15° from [10−1]": 5.9}, "hole_mass_within_layers_mₑ": 3.1, "hole_density_of_states_mass_mₑ": 5.7, "effective_density_of_valence_states_at_300_K_per_cm3": 3.4e+20, "valence_top_at": "near k = (0.5, 0.06, 0.22)", "distance_to_the_next_valence_band_eV": 0.1}, "ground_state": {"method": "r²SCAN+rVV10", "program": "dft", "energy_above_hull_meV_per_atom": 18, "magnetic_order": "none"}, "notes_on_the_results": {"notes": ["The remaining notes are on the crystal's structure and ground state.", "Another structure of this formula, one from OQMD in space group P-1 too but with its atoms arranged differently, lies 13 meV per atom below the crystal."]}, "run_times": {"this_property": ["r²SCAN+rVV10 single point with band energies, 5 runs (12 atoms, 36 k-points): from 11 s (bands at 92 k-points) to 21 s (bands at 320 k-points) on 16 vCPUs (AMD EPYC), summing to 82 s.", "r²SCAN+rVV10 single point with band energies (12 atoms, 36 k-points, bands at 2 k-points): 11 s on 4 vCPUs (AMD EPYC).", "BoltzTraP2, band interpolation and Boltzmann transport (12 atoms, 4 bands, 612 irreducible k-points): 6 s on 4 vCPUs (AMD EPYC).", "Together these used 23 vCPU-minutes."]}}